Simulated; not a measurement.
{"formula": "Sc4RhPd2Ag", "space_group": "R-3m", "property": "electric field gradients and quadrupole couplings", "method": {"name": "r²SCAN", "program": "our DFT code", "known_error": "In our tests on 74 crystals, 83 quadrupole couplings of various elements lay typically 10% from the measured ones, and within 25% four times in five, though small ones can be far off."}, "notes": ["The gradients are for atoms at rest. Vzz is the tensor's principal value of largest size. A coupling is the size of eQVzz/h, for the isotope's tabulated quadrupole moment Q (Stone, IAEA, INDC(NDS)-0833, 2021). A site's number counts its element's sites in the structure's order.", "The gradient at Pd is what is left of large parts that cancel. In our repeats of gradients over 0.3 × 10²¹ V/m² that passed our other checks, our DFT code's and VASP's sizes differed by over a quarter at 3 of 36 sites of Pd and 12 of 55 of Pt."], "caution": "Some of these results are doubtful; see the notes after them.", "structure": {"cell": {"a": 4.667, "c": 22.96}, "sites": [["Sc", "6c", 0, 0, 0.1202], ["Sc", "6c", 0, 0, 0.3714], ["Rh", "3a", 0, 0, 0], ["Pd", "6c", 0, 0, 0.2506], ["Ag", "3b", 0, 0, 0.5]], "relaxed_in": "r²SCAN", "starting_structure": "a calculated one from the Alexandria database"}, "values": {"sites": {"Sc1": {"Vzz_1e21_V_per_m2": -0.87, "asymmetry": 0.0, "Vzz_axis": "along c (along its bonds to Pd and Rh)", "isotope": "45Sc", "quadrupole_coupling_size_MHz": 4.63, "highest_NQR_line_MHz": 0.992}, "Sc2": {"Vzz_1e21_V_per_m2": 0.84, "asymmetry": 0.0, "Vzz_axis": "along c (along its bonds to Ag and Pd)", "isotope": "45Sc", "quadrupole_coupling_size_MHz": 4.45, "highest_NQR_line_MHz": 0.953}, "Rh": {"Vzz_1e21_V_per_m2": 2.13, "asymmetry": 0.0}, "Pd": {"Vzz_1e21_V_per_m2": -1.24, "asymmetry": 0.0, "isotope": "105Pd", "quadrupole_coupling_size_MHz": 19.8, "highest_NQR_line_MHz": 5.93}, "Ag": {"Vzz_1e21_V_per_m2": -0.76, "asymmetry": 0.0}}}, "ground_state": {"method": "r²SCAN", "program": "our DFT code", "energy_above_hull_meV_per_atom": 8, "magnetic_order": "none"}, "notes_on_the_results": {"notes": ["At Rh, Pd and Ag, a coarser mesh of k-points may change the gradient by up to a quarter, or by 0.04 × 10²¹ V/m² where it is small."]}, "run_times": {"this_property": ["Our DFT code, r²SCAN single point with electric field gradients (8 atoms, 2,916 k-points): 14 s on 16 vCPUs (AMD EPYC).", "Our DFT code, r²SCAN single point with electric field gradients (8 atoms, 1,372 k-points): 30 s on 4 vCPUs (AMD EPYC).", "Together these used 5.7 vCPU-minutes."]}}